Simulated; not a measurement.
{"formula": "Au6Ge2Sb", "space_group": "C2/m", "property": "Mössbauer parameters", "of": {"nucleus": "121Sb"}, "method": {"name": "r²SCAN", "program": "dft", "known_error": "In our tests its isomer shifts missed 16 measured ones by 0.5 mm/s on average, and its quadrupole couplings missed 83 measured ones of various elements, three of them Sb's, by 10% in the median."}, "notes": ["The parameters are for atoms at rest. Velocities are for the γ ray of 37.13 keV. The coupling is eQVzz, for the ground level's tabulated quadrupole moment Q of −543 mb (Stone, IAEA, INDC(NDS)-0833, 2021).", "The isomer shift is against InSb, from the density at the nucleus by a straight line that is fitted to the measured shifts of 16 sites. In our tests that line put InSb itself at +0.47 mm/s, and not at zero. How well it ranks similar crystals hasn't been tested.", "Spin–orbit coupling is left out, which can move the gradients at and beside Au and Sb. In our tests it moved some heavy elements' by next to nothing, and Bi's in Bi₂Se₃ by over half."], "structure": {"cell": {"a": 11.836, "b": 3.752, "c": 8.207, "beta": 99.94}, "sites": [["Au", "4i", 0.0143, 0, 0.6684], ["Au", "4i", 0.303, 0, 0.3012], ["Au", "4i", 0.3216, 0, 0.9417], ["Ge", "4i", 0.3565, 0, 0.6217], ["Sb", "2a", 0, 0, 0]], "relaxed_in": "r²SCAN", "starting_structure": "a calculated one from the Alexandria database"}, "values": {"sites": {"Sb": {"isomer_shift_mm_per_s": -2.26, "quadrupole_coupling_mm_per_s": 3.6, "Vzz_1e21_V_per_m2": -8.21, "asymmetry": 0.14, "Vzz_axis": "at 16° to its shortest bond (to Au)"}}}, "ground_state": {"method": "r²SCAN", "program": "dft", "energy_above_hull_meV_per_atom": 89, "magnetic_order": "none"}, "notes_on_the_results": {"notes": ["By Löwdin's projections, Sb's valence shell holds 1.85 s and 3.34 p electrons, of which the p orbital along the axis of Vzz holds 1.17 electrons, and the two across it 1.09 each on average. These counts move charge from anions to cations, so they compare only between sites with like neighbours, and to about 0.03 electron. In our tests an imbalance of under 0.2 electron followed the gradient poorly. In a few test crystals an s electron was worth about −19 mm/s of shift, and a p electron +1."]}, "run_times": {"this_property": ["r²SCAN single point with electric field gradients, 2 runs (9 atoms): 24 s (1,152 k-points) and 41 s (2,400 k-points) on 16 vCPUs (AMD EPYC).", "r²SCAN single point (9 atoms, 540 k-points): 24 s on 16 vCPUs (AMD EPYC).", "Together these used 24 vCPU-minutes."]}}